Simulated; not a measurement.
{"property": "core-level binding energies and their shifts (XPS)", "surface": "α-cristobalite SiO₂(101) with 4.9 single silanols per nm²", "species": "What this step leaves on the surface.", "step": "Hydrogen abstraction by a radical, on α-cristobalite SiO₂(101) with 4.9 single silanols per nm²: first Hf(NEt₂)₄ binds at O–H and loses NEt₂ as HNEt₂; and in this step the radical H takes a hydrogen from the grafted group's NEt₂", "equation": "O–Hf(NEt₂)₃* + H → O–Hf(NEt₂)₂(NEtCHMe)* + H₂", "notation": "A star marks what is bound to the surface. The atoms before a grafted atom count the surface's hydrogens that its ligands have taken, and it may be bonded to more. NEt₂ is diethylamido.", "molecules": ["Hf(NEt₂)₄, tetrakis(diethylamido)hafnium", "H, hydrogen atom"], "structure_from": "r²SCAN+rVV10 in our DFT code relaxed it, after a search with a learned potential. Nothing here shows that the step occurs, and the product may have lower forms.", "series": ["Core levels after a step on α-cristobalite SiO₂(101) with 4.9 single silanols per nm²: first M(NEt₂)₄ binds at O–H and loses NEt₂ as HNEt₂; and in this step the radical H takes a hydrogen from the grafted group's NEt₂, changing the central atom M", "Core levels after a step on α-cristobalite SiO₂(101) with 4.9 single silanols per nm²: first HfL₄ binds at O–H and loses L as HL; and in this step the radical H takes a hydrogen from the grafted group's L, changing the ligand L", "Core levels after a step on α-cristobalite SiO₂(101) with 4.9 single silanols per nm²: first Hf(NEt₂)₄ binds at O–H and loses NEt₂ as HNEt₂; and in this step the radical R takes a hydrogen from the grafted group's NEt₂, changing the radical R"], "slab": "The slab was cut from the bulk crystal, with two sheets of tetrahedra. Its lowest layers are held at the bulk's places, and their cut bonds are capped with H. Its top was annealed with the learned potential PET-MAD-S 1.6, and r²SCAN+rVV10 then chose among several forms. Here its cell has 64 O, 32 Si, 44 H, Hf, 12 C and 3 N in all, on 1.63 nm², which makes 0.61 of the added species per nm².", "definition": "A binding energy is the energy that takes one electron out of that atom's core shell, with the other electrons relaxed and the nuclei held, as in the main line of an X-ray photoelectron spectrum (XPS). It counts from the clean face's vacuum level, with the substrate's own lines held where they are on the clean face, as spectra are aligned in practice. A measured spectrum counts from the sample's Fermi level, and so lies several eV lower, so it's the distances between the lines here, the substrate's included, that compare with one. A shift is this line less the other, so that a positive one is a higher binding energy. Its initial-state part is the change in the depth of the shell's Kohn–Sham level without a hole, and its final-state part is the rest, which is negative where the hole is better screened. Satellites, multiplets and vibrations are left out.", "method": "Plane-wave PAW DFT in VASP 6.6.1, in r²SCAN, HSE06 and PBEsol, all on that one structure, with a cutoff of 450 eV, real-space projectors, Gaussian smearing of 0.05 eV, the Γ point, and the Coulomb kernel cut off across the vacuum. The PAW files are O, Si_GW, H, Hf_sv_GW, C and N_GW. Each energy is the difference of two self-consistent total energies, with and without the hole (ΔSCF). The hole is spherical and has no spin, and the rest of the core is frozen. The runs are spin-polarised, with the total moment held at 1 μB. The electron leaves the slab. Our own classical correction turns the thin slab, with a hole in every cell, into a thick solid with one hole. It treats the hole as a charge in a layered dielectric (after Komsa and Pasquarello, Phys. Rev. Lett. 110, 095505, 2013), whose permittivity is the slab's own answer to a field in r²SCAN. With a hole the bands' fillings are held, with few or no empty bands, so VASP's warnings of too few bands and of their order are expected. The energy is minimised until a step gains under 3 meV, or for at most 21 steps (twice, if those still gain over 30), in PBEsol from the ground state's orbitals, and then in each other functional from the last one's. That aims at the state which grows out of the ground state, though where the hole pulls an empty level down, electrons can drift into it. Charges are Bader's, from critic2, and count the hole's own. They're only a rough guide to a shift, since a hole makes its atom's basin swell, and the border between two atoms of one element moves easily. So a species' gain of Bader electrons overstates what the hole draws from the slab, most of all where its atom is bonded to the surface. A bond here is a distance within about 0.4 Å of the sum of two covalent radii.", "scale": "The calculation gives only differences, so each functional is made to match one measured line of each element, which no shift depends on: Hf 4f7/2 at 14.2 eV from the Fermi level in hafnium (as given by the X-Ray Data Booklet), with HSE06 made to match r²SCAN on HfCl4 gas instead; N 1s at 405.52 eV in NH3 gas (as given by Jana and Herbert, 2023); C 1s at 290.84 eV in CH4 gas (as given by Wang and Chong, 2025); O 1s at 539.9 eV in H2O gas (as given by Ozaki et al., 2016); Si 2p3/2 at 107.1 eV in SiH4 gas (our estimate from the 107.3 eV that Ozaki et al., 2016 give for Si 2p, which we take for the doublet's centre). ", "known_errors": "Our lab check was on OH, water and small molecules on oxides, half of them on TiO₂. r²SCAN missed 14 measured shifts between two lines of one element in one sample by 0.30 eV on average, or 11% of their mean size (HSE06 by 0.31 eV and PBEsol by 0.29 eV), and by 1.1 at most, and had the right sign in 14 of the 14 of 0.2 eV or more. It missed 4 distances between lines of unlike elements by 0.34 eV on average, or 0.16% (HSE06 by 0.26 eV and PBEsol by 0.53 eV), and by 0.5 at most. That met our own marks. It had no case like this one, with such a species on this sort of substrate, so these values' errors may be larger. A transition metal's own line in a compound is less sure: r²SCAN missed 6 measured shifts of Ti, Cr, Fe and Co between gases by 0.45 eV on average, or 18% (HSE06 by 0.30 eV). The scale of Hf is set in a metallic crystal, and carries over to other materials less well. On such scales r²SCAN's binding energies of gases were off from measurements by -0.1 to +0.1 eV for Sn, -1.2 to -0.3 eV for Ti, -1.1 to -0.3 eV for Cr, +0.3 to +0.4 eV for Fe and +0.2 to +0.9 eV for Co (at most 0.3%), and no other element was tested. A distance between such a line and another element's has that error too, and shifts between like compounds should be surer. On the molecules by which we chose the PAW files, r²SCAN's shifts differed on average from those of all-electron PySCF, whose whole core relaxes, by 0.04 eV for Hf (2%; 3 molecules; 0.25 eV in the final-state part alone), 0.04 eV for N (1%; 8 molecules; 0.02 eV in the final-state part alone), 0.05 eV for C (1%; 10 molecules; 0.03 eV in the final-state part alone), 0.03 eV for O (2%; 8 molecules; 0.05 eV in the final-state part alone) and 0.18 eV for Si (7%; 6 molecules; 0.11 eV in the final-state part alone). In tests on a few insulators and semiconductors, a line moved by 0.03 eV on average and 0.16 at most with the holes twice as far apart, at the same coverage (21 holes, in PBEsol); by 0.03 eV on average and 0.10 at most with a thicker slab (9 holes, in PBEsol); by 0.01 eV on average and 0.08 at most with a finer k-mesh (15 holes, in PBEsol); by 0.03 eV on average and 0.13 at most with a cutoff of 600 eV and exact projectors (9 holes, in r²SCAN). Between our thin slabs of one compound, the distance of the substrate's own lines from each other varies by up to about 0.4 eV (0.7 in SrTiO₃). No shift of a surface species from a free molecule was checked against measurements, and such a one also has the error of the face's vacuum level. The lines are for this coverage, and include the field of the species in the other cells. In three PBEsol tests outside metals, a quarter of the coverage moved a line by 0.14 to 0.37 eV, or 14 to 27% of the species' change to the vacuum level. A line also depends on its structure: bonds 0.02 Å shorter moved one molecule's Hf 4f by 0.22 eV.", "substrate": {"about": "Its own lines are of a hole on one atom near the clean slab's middle, which is only 4 Å under its outermost atoms, moved by their initial-state shifts to the mean of that element's atoms there.", "binding_energy_eV": {"Si 2p3/2": {"r²SCAN": 108.64, "HSE06": 108.69, "PBEsol": 108.4}, "O 1s": {"r²SCAN": 537.97, "HSE06": 537.95, "PBEsol": 537.94}}, "electronic_permittivity_in_the_slab's_middle_in_r²SCAN": 2.2, "change_of_the_vacuum_level_from_the_clean_face's_in_r²SCAN_eV": -0.5}, "lines": [{"line": "Hf 4f7/2", "atom": "Hf1", "which_is": "Hf in C12H29HfN3, bonded to 3 N, and to 2 O of the surface", "atoms_like_it_with_itself": 1, "bond_lengths_ang": {"N": [2.02, 2.1, 2.11], "surface O": [1.99, 2.43]}, "height_over_the_clean_face's_outermost_heavy_atom_ang": 1.3, "binding_energy_eV": {"r²SCAN": 20.81, "HSE06": 20.81, "PBEsol": 20.51}, "shifts": [{"from": "free Hf(NEt2)4's Hf bonded to 4 N", "eV": {"r²SCAN": 0.76, "HSE06": 0.77, "PBEsol": 0.73}, "initial-state_part_in_r²SCAN_eV": 1.42, "final-state_part_in_r²SCAN_eV": -0.66}], "in_r²SCAN": {"bader_charge_without_and_with_the_hole_e": [2.44, 2.39], "species'_gain_of_bader_electrons_with_the_hole": 0.22, "moment_without_and_with_the_hole_muB": [0.09, 0.42], "correction_for_the_hole's_images_already_included_eV": 2.26}}, {"line": "N 1s", "atom": "N2", "which_is": "N in C12H29HfN3, bonded to 2 C and Hf", "atoms_like_it_with_itself": 2, "bond_lengths_ang": {"C": [1.46, 1.46], "Hf": [2.02]}, "height_over_the_clean_face's_outermost_heavy_atom_ang": 2.5, "binding_energy_eV": {"r²SCAN": 402.63, "HSE06": 402.7, "PBEsol": 402.83}, "shifts": [{"from": "free Hf(NEt2)4's N bonded to 2 C and Hf", "eV": {"r²SCAN": 0.09, "HSE06": 0.09, "PBEsol": 0.1}, "initial-state_part_in_r²SCAN_eV": 0.62, "final-state_part_in_r²SCAN_eV": -0.53}], "in_r²SCAN": {"bader_charge_without_and_with_the_hole_e": [-1.27, -1.2], "species'_gain_of_bader_electrons_with_the_hole": 0.12, "range_of_the_like_atoms'_initial-state_shifts_from_this_one_eV": [0.0, 0.31], "correction_for_the_hole's_images_already_included_eV": 2.3}}, {"line": "N 1s", "atom": "N3", "which_is": "N in C12H29HfN3, bonded to 2 C and Hf", "atoms_like_it_with_itself": 1, "bond_lengths_ang": {"C": [1.38, 1.46], "Hf": [2.1]}, "height_over_the_clean_face's_outermost_heavy_atom_ang": 2.3, "binding_energy_eV": {"r²SCAN": 403.28, "HSE06": 403.35, "PBEsol": 403.56}, "shifts": [{"from": "free Hf(NEt2)4's N bonded to 2 C and Hf", "eV": {"r²SCAN": 0.73, "HSE06": 0.73, "PBEsol": 0.83}, "initial-state_part_in_r²SCAN_eV": 1.31, "final-state_part_in_r²SCAN_eV": -0.58}], "in_r²SCAN": {"bader_charge_without_and_with_the_hole_e": [-1.32, -1.21], "species'_gain_of_bader_electrons_with_the_hole": 0.14, "moment_without_and_with_the_hole_muB": [0.11, 0.07], "correction_for_the_hole's_images_already_included_eV": 2.27}}, {"line": "C 1s", "atom": "C4", "which_is": "C in C12H29HfN3, bonded to 2 H, N and C", "atoms_like_it_with_itself": 5, "bond_lengths_ang": {"H": [1.09, 1.1], "N": [1.46], "C": [1.53]}, "height_over_the_clean_face's_outermost_heavy_atom_ang": 3.8, "binding_energy_eV": {"r²SCAN": 290.72, "HSE06": 290.76, "PBEsol": 290.75}, "shifts": [{"from": "free Hf(NEt2)4's C bonded to 2 H, N and C (the mean of 8 such atoms, at 290.67 eV in r²SCAN, which lie from 290.57 to 290.90)", "eV": {"r²SCAN": 0.05, "HSE06": 0.05, "PBEsol": 0.06}, "initial-state_part_in_r²SCAN_eV": 0.49, "final-state_part_in_r²SCAN_eV": -0.44}], "in_r²SCAN": {"bader_charge_without_and_with_the_hole_e": [0.38, -0.73], "species'_gain_of_bader_electrons_with_the_hole": 0.1, "range_of_the_like_atoms'_initial-state_shifts_from_this_one_eV": [-0.06, 0.12], "correction_for_the_hole's_images_already_included_eV": 2.38}}, {"line": "C 1s", "atom": "C5", "which_is": "C in C12H29HfN3, bonded to H, N and C", "atoms_like_it_with_itself": 1, "bond_lengths_ang": {"H": [1.09], "N": [1.38], "C": [1.49]}, "height_over_the_clean_face's_outermost_heavy_atom_ang": 2.7, "doubt": "The atom has a moment, so its measured line is split by the hole's spin, and this is only about the mean of those parts.", "binding_energy_eV": {"r²SCAN": 289.91, "HSE06": 289.95, "PBEsol": 289.96}, "shifts": [{"from": "free Hf(NEt2)4's C bonded to 2 H, N and C (the mean of 8 such atoms, at 290.67 eV in r²SCAN, which lie from 290.57 to 290.90)", "eV": {"r²SCAN": -0.76, "HSE06": -0.76, "PBEsol": -0.72}, "initial-state_part_in_r²SCAN_eV": 0.5, "final-state_part_in_r²SCAN_eV": -1.26}], "in_r²SCAN": {"bader_charge_without_and_with_the_hole_e": [0.32, -0.69], "species'_gain_of_bader_electrons_with_the_hole": 0.15, "moment_without_and_with_the_hole_muB": [0.31, 0.22], "correction_for_the_hole's_images_already_included_eV": 2.28}}, {"line": "C 1s", "atom": "C6", "which_is": "C in C12H29HfN3, bonded to 3 H and C", "atoms_like_it_with_itself": 6, "bond_lengths_ang": {"H": [1.09, 1.09, 1.09], "C": [1.52]}, "height_over_the_clean_face's_outermost_heavy_atom_ang": 1.5, "binding_energy_eV": {"r²SCAN": 289.91, "HSE06": 289.93, "PBEsol": 289.91}, "shifts": [{"from": "free Hf(NEt2)4's C bonded to 3 H and C", "eV": {"r²SCAN": -0.07, "HSE06": -0.08, "PBEsol": -0.07}, "initial-state_part_in_r²SCAN_eV": 0.52, "final-state_part_in_r²SCAN_eV": -0.59}], "in_r²SCAN": {"bader_charge_without_and_with_the_hole_e": [-0.03, -1.13], "species'_gain_of_bader_electrons_with_the_hole": 0.07, "range_of_the_like_atoms'_initial-state_shifts_from_this_one_eV": [-0.18, 0.28], "correction_for_the_hole's_images_already_included_eV": 2.23}}, {"line": "O 1s", "atom": "O7", "which_is": "surface O bonded to H and Si, and to Hf of the species", "atoms_like_it_with_itself": 1, "bond_lengths_ang": {"H": [0.99], "Si": [1.64], "species Hf": [2.43]}, "height_over_the_clean_face's_outermost_heavy_atom_ang": 0.1, "binding_energy_eV": {"r²SCAN": 538.33, "HSE06": 538.35, "PBEsol": 538.24}, "shifts": [{"from": "the substrate's own line", "eV": {"r²SCAN": 0.36, "HSE06": 0.39, "PBEsol": 0.3}, "initial-state_part_in_r²SCAN_eV": 0.68, "final-state_part_in_r²SCAN_eV": -0.32}], "in_r²SCAN": {"bader_charge_without_and_with_the_hole_e": [-1.48, -0.9], "correction_for_the_hole's_images_already_included_eV": 2.17}}, {"line": "O 1s", "atom": "O8", "which_is": "surface O bonded to Si, and to Hf of the species", "atoms_like_it_with_itself": 1, "bond_lengths_ang": {"Si": [1.59], "species Hf": [1.99]}, "height_over_the_clean_face's_outermost_heavy_atom_ang": -0.4, "binding_energy_eV": {"r²SCAN": 536.31, "HSE06": 536.3, "PBEsol": 536.33}, "shifts": [{"from": "the substrate's own line", "eV": {"r²SCAN": -1.66, "HSE06": -1.65, "PBEsol": -1.61}, "initial-state_part_in_r²SCAN_eV": -0.9, "final-state_part_in_r²SCAN_eV": -0.76}], "in_r²SCAN": {"bader_charge_without_and_with_the_hole_e": [-1.49, -0.85], "correction_for_the_hole's_images_already_included_eV": 2.14}}], "agreement_of_the_functionals": {"shifts_whose_sign_they_agree_on": 5, "shifts_whose_sign_they_disagree_on": 0, "other_shifts_within_0.1_eV_of_zero_in_one_or_more": 3, "their_mean_span": "0.04 eV, or 8% of the shifts' mean size"}, "clean_face's_top_atoms'_binding_energies_in_r²SCAN_eV": ["O bonded to H and Si, 0.3 Å deep: 538.52", "O bonded to 2 Si, 1.3 Å deep: 538.13", "O bonded to 2 Si, 1.9 Å deep: 538.04", "O bonded to 2 Si, 2.9 Å deep: 537.98"], "structure": {"about": "In Å, with z along the outward normal. The atoms with lines are numbered, and the rest of the species and the slab's nearest atoms follow.", "cell_ang": [[12.857, 0.0, 0.0], [-2.052, 12.692, 0.0], [0.0, 0.0, 24.0]], "atoms": ["Hf1 0.00 0.00 0.00", "N2 -1.62 -0.19 1.20", "N3 1.26 -1.37 0.97", "C4 -1.79 -0.91 2.45", "C5 2.54 -0.98 1.32", "C6 -0.19 -3.20 0.16", "O7 2.07 0.04 -1.27", "O8 -0.93 -0.40 -1.71", "C 2.74 2.97 0.45", "C 1.38 2.93 -0.22", "N 0.36 2.05 0.38", "C -0.13 2.59 1.67", "C 0.55 1.99 2.90", "H 3.41 3.62 -0.12", "H 3.20 1.97 0.48", "H 2.69 3.35 1.47", "H 0.98 3.95 -0.23", "H 1.50 2.66 -1.27", "H -1.20 2.40 1.74", "H 0.01 3.68 1.66", "H 1.62 2.17 2.90", "H 0.39 0.91 2.95", "H 0.14 2.43 3.81", "C -3.90 -0.67 0.27", "C -2.85 0.37 0.64", "C -2.46 -0.12 3.56", "H -3.49 -1.40 -0.42", "H -4.27 -1.21 1.15", "H -4.76 -0.19 -0.20", "H -3.29 1.11 1.33", "H -2.60 0.94 -0.26", "H -0.80 -1.23 2.78", "H -2.36 -1.84 2.28", "H -3.51 0.11 3.33", "H -2.45 -0.69 4.49", "H -1.95 0.83 3.73", "C 0.96 -2.80 1.07", "C 3.51 -1.86 2.03", "H -1.12 -2.66 0.40", "H -0.40 -4.27 0.24", "H 0.07 -2.99 -0.88", "H 0.72 -3.06 2.11", "H 1.83 -3.39 0.78", "H 2.66 0.10 1.46", "H 4.43 -1.31 2.22", "H 3.78 -2.75 1.45", "H 3.13 -2.21 3.00", "H 2.70 -0.42 -0.66", "Si -1.27 -1.05 -3.13", "Si 2.48 0.62 -2.76", "H -0.88 2.67 -0.68", "O 1.17 1.44 -3.17", "H -3.83 2.76 -1.32", "O 2.65 -3.64 -1.62", "O -0.46 -2.44 -3.32", "O -0.82 0.01 -4.28", "O -1.58 3.12 -1.26", "O 3.77 1.58 -2.65", "O 2.72 -0.57 -3.83", "O -2.83 -1.46 -3.35", "O 0.02 4.77 -2.66", "H 3.57 -3.52 -1.35", "O -5.36 -1.63 -2.66", "O 4.33 5.96 -1.65", "Si -0.59 -4.01 -3.63", "O 0.88 -4.63 -3.34", "O -1.65 -4.77 -2.67", "O -4.75 2.76 -1.63", "H 5.25 5.94 -1.33", "O 2.55 4.89 -3.33", "O -4.19 0.72 -3.24"]}, "run_times": ["the ground state of a slab in VASP, in PBEsol and then r²SCAN and then HSE06, with its answer to a field (156 atoms): 2,994 s on 16 vCPUs (Intel Xeon).", "a core hole of a slab in VASP, in PBEsol and then r²SCAN and then HSE06, 8 runs (156 atoms): 1,794 to 2,736 s each on 16 vCPUs (AMD EPYC, Intel Xeon)."]}